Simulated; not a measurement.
{"formula": "Tl2AsF5", "space_group": "Cmcm", "property": "electric field gradients and quadrupole couplings", "method": {"name": "r²SCAN+rVV10", "program": "dft", "known_error": "In our tests on 74 crystals, 83 quadrupole couplings of various elements lay typically 10% from the measured ones, and within 25% four times in five, though small ones can be far off."}, "notes": ["The gradients are for atoms at rest. Vzz is the tensor's principal value of largest size. A coupling is the size of eQVzz/h, for the isotope's tabulated quadrupole moment Q (Stone, IAEA, INDC(NDS)-0833, 2021). A site's number counts its element's sites in the structure's order.", "Spin–orbit coupling is left out, which can move the gradients at and beside Tl. In our tests it moved some heavy elements' by next to nothing, and Bi's in Bi₂Se₃ by over half.", "We haven't compared a gradient at Tl1 and Tl2 with measurement, so the known error doesn't cover it.", "The remaining notes are on the crystal's structure and ground state.", "Without spin–orbit coupling, the gap in r²SCAN+rVV10 of a halide of Tl or Pb is typically about 10% too narrow.", "With spin–orbit coupling a gap in r²SCAN+rVV10 is usually too narrow, so it needn't be nearer the real one than the gap without."], "caution": "The crystal's structure or ground state is in some doubt; see the notes after the results.", "structure": {"cell": {"a": 6.169, "b": 13.288, "c": 6.637}, "sites": [["Tl", "4c", 0, 0.0522, 0.25], ["Tl", "4c", 0, 0.741, 0.25], ["As", "4c", 0, 0.4043, 0.25], ["F", "4c", 0, 0.2696, 0.25], ["F", "16h", 0.2264, 0.3839, 0.0449]], "relaxed_in": "r²SCAN+rVV10", "starting_structure": "a guess, made by putting other elements into another crystal's structure, and relaxing or resizing it with learned potentials"}, "values": {"sites": {"Tl1": {"Vzz_1e21_V_per_m2": 4.93, "asymmetry": 0.69}, "Tl2": {"Vzz_1e21_V_per_m2": -0.63, "asymmetry": 0.43}, "As": {"Vzz_1e21_V_per_m2": -18.8, "asymmetry": 0.04, "Vzz_axis": "along b (towards a neighbouring F)", "isotope": "75As", "quadrupole_coupling_size_MHz": 141, "highest_NQR_line_MHz": 70.7}, "F1": {"Vzz_1e21_V_per_m2": 17.9, "asymmetry": 0.02}, "F2": {"Vzz_1e21_V_per_m2": 10.1, "asymmetry": 0.17}}}, "ground_state": {"method": "r²SCAN+rVV10", "program": "dft", "energy_above_hull_meV_per_atom": 0, "magnetic_order": "none"}, "notes_on_the_results": {"notes": ["By Löwdin's projections, As's p orbital along the axis of Vzz holds 0.73 electrons, and the two across it 0.52 each on average. These counts move charge from anions to cations, so they compare only between sites with like neighbours, and to about 0.03 electron. In our tests such counts followed large changes of a gradient, but not always those of about 10%.", "The remaining notes are on the crystal's structure and ground state.", "Learned potentials relaxed some other structures of this formula and put them higher, and DFT didn't calculate them, so one may still be lower."]}, "run_times": {"this_property": ["r²SCAN+rVV10 single point with electric field gradients (16 atoms, 144 k-points): 16 s on 4 vCPUs (AMD EPYC).", "r²SCAN+rVV10 single point (16 atoms, 144 k-points): 21 s on 4 vCPUs (AMD EPYC).", "Together these used 2.5 vCPU-minutes."]}}